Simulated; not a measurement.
{"formula": "Ni2TiSi", "space_group": "P6_3/mmc", "property": "Bader charges", "method": {"name": "r²SCAN, with Bader's analysis of the density", "program": "our DFT code", "known_error": "In our tests on over 100 crystals, our DFT code's and VASP's mean charges of an element differed by 0.01 e in the median, and by about 0.3 e at most, in perchlorates, where our DFT code's match a calculation with all the electrons."}, "notes": ["A Bader charge is not an oxidation state: in a salt it's usually smaller, and in an alloy it also counts how the atoms share the space.", "Our own script averages the atoms' charges, and gives any maximum of the density on a bond between two like atoms of a non-metal or metalloid to those atoms.", "Electrons between the atoms, as in an electride, count as an atom's unless the density has a maximum there."], "structure": {"cell": {"a": 3.864, "c": 7.641}, "sites": [["Ni", "4f", "1/3", "2/3", 0.584], ["Ti", "2c", "1/3", "2/3", 0.25], ["Si", "2a", 0, 0, 0]], "relaxed_in": "r²SCAN", "starting_structure": "a calculated one from the Alexandria database"}, "values": {"mean_charges_e": {"Ni": -0.82, "Ti": 1.52, "Si": 0.12}, "mean_basin_volumes_Å3": {"Ni": 13.3, "Ti": 9.5, "Si": 13.4}}, "ground_state": {"method": "r²SCAN", "program": "our DFT code", "energy_above_hull_meV_per_atom": 43, "magnetic_order": "none"}, "run_times": {"this_property": ["Our DFT code, r²SCAN single point with Bader charges (8 atoms, 1,183 k-points): 35 s on 4 vCPUs (AMD EPYC)."]}}